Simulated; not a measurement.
{"formula": "Ti2Nb5Mo", "space_group": "I4/mmm", "property": "Bader charges", "method": {"name": "r²SCAN, with Bader's analysis of the density", "program": "our DFT code", "known_error": "In our tests on over 100 crystals, our DFT code's and VASP's mean charges of an element differed by 0.01 e in the median, and by about 0.3 e at most, in perchlorates, where our DFT code's match a calculation with all the electrons."}, "notes": ["Sites are numbered by element in the order of the structure's list, and are given only where an element's atoms differ by 0.05 e or more.", "A Bader charge is not an oxidation state: in a salt it's usually smaller, and in an alloy it also counts how the atoms share the space.", "Our own script averages the atoms' charges, and gives any maximum of the density on a bond between two like atoms of a non-metal or metalloid to those atoms.", "Electrons between the atoms, as in an electride, count as an atom's unless the density has a maximum there."], "caution": "The crystal's structure or ground state is in some doubt; see the notes after the results.", "structure": {"cell": {"a": 4.615, "c": 13.117}, "sites": [["Ti", "4e", 0, 0, 0.2497], ["Nb", "2a", 0, 0, 0], ["Nb", "8g", 0, 0.5, 0.1202], ["Mo", "2b", 0, 0, 0.5]], "relaxed_in": "r²SCAN", "starting_structure": "a calculated one from the Alexandria database"}, "values": {"mean_charges_e": {"Ti": 0.8, "Nb": -0.16, "Mo": -0.81}, "charges_of_unlike_sites_e": {"Nb1": -0.02, "Nb2": -0.19}, "mean_basin_volumes_Å3": {"Ti": 12.7, "Nb": 18.9, "Mo": 19.6}}, "ground_state": {"method": "r²SCAN", "program": "our DFT code", "energy_above_hull_meV_per_atom": 48, "magnetic_order": "antiferromagnetic"}, "notes_on_the_results": {"notes": ["The remaining notes are on the crystal's structure and ground state.", "DFT often gives a metal weak moments that the real one lacks, so this one's may not be real."]}, "run_times": {"this_property": ["Our DFT code, r²SCAN single point with Bader charges (16 atoms, 392 k-points, spin-polarised): 48 s on 16 vCPUs (AMD EPYC)."]}}